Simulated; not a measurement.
{"formula": "La2Co2Cu", "space_group": "Immm", "property": "electric field gradients and quadrupole couplings", "method": {"name": "r²SCAN", "program": "dft", "known_error": "In our tests on 74 crystals, none a known magnet or with a U, 83 quadrupole couplings lay typically 10% from the measured ones, but small ones can be far off, and in four salts with nearly degenerate d orbitals Fe's Mössbauer splittings were mostly 1.6 to 3 times too large."}, "notes": ["The gradients are for atoms at rest. Vzz is the tensor's principal value of largest size. A coupling is the size of eQVzz/h, for the isotope's tabulated quadrupole moment Q (Stone, IAEA, INDC(NDS)-0833, 2021).", "The gradients are those of the magnetic state, whose order, uneven filling of the orbitals or slight distortion can give a site a gradient or an asymmetry that the structure's symmetry forbids. Where it makes a site's atoms differ, the largest is given. An NQR line leaves out the hyperfine field of that order, which would split it.", "The remaining notes are on the crystal's structure and ground state.", "r²SCAN puts the magnetic metals Cr, Fe and Co too low in energy beside many of their compounds, so one that has been made can seem unstable, most of all where that element is among its competing phases.", "r²SCAN can give a metal moments that are too large, or that the real one lacks, and can choose the wrong order."], "caution": "Some of these results are doubtful; see the notes after them.", "structure": {"cell": {"a": 4.6, "b": 4.805, "c": 9.018}, "sites": [["La", "4i", 0, 0, 0.3108], ["Co", "4g", 0, 0.2476, 0], ["Cu", "2b", 0, 0.5, 0.5]], "relaxed_in": "r²SCAN", "starting_structure": "a calculated one from the Alexandria database"}, "values": {"sites": {"La": {"Vzz_1e21_V_per_m2": 9.43, "asymmetry": 0.53, "isotope": "139La", "quadrupole_coupling_size_MHz": 47.0, "highest_NQR_line_MHz": 9.77}, "Co": {"Vzz_1e21_V_per_m2": -4.39, "asymmetry": 0.0, "isotope": "59Co", "quadrupole_coupling_size_MHz": 44.6, "highest_NQR_line_MHz": 9.55}, "Cu": {"Vzz_1e21_V_per_m2": -8.72, "asymmetry": 0.11, "Vzz_axis": "along a", "isotope": "63Cu", "quadrupole_coupling_size_MHz": 46.4, "highest_NQR_line_MHz": 23.2}}}, "ground_state": {"method": "r²SCAN", "program": "dft", "energy_above_hull_meV_per_atom": 89, "magnetic_order": "antiferromagnetic"}, "notes_on_the_results": {"notes": ["By Löwdin's projections, Cu's d orbitals hold 9.68 electrons, and dxy + dx²−y² − (dxz + dyz)/2 − dz² is −0.01, with z along the axis of Vzz. These counts move charge from anions to cations, so they compare only between sites with like neighbours, and to about 0.03 electron. A positive imbalance makes Vzz more positive, but uneven p orbitals, which aren't counted, often outweigh it.", "At La and Co, a coarser mesh of k-points may change the gradient by up to a quarter, or by 0.04 × 10²¹ V/m² where it is small.", "The remaining notes are on the crystal's structure and ground state.", "The crystal's relaxation moved far from the starting structure.", "The crystal's relaxation began in space group C2/m with 5 atoms in the primitive cell, and ended within 0.03 Å of the higher symmetry of space group Immm.", "In its magnetic order, a distortion strains the crystal by up to 0.2%, which is averaged out in the structure that is given."]}, "run_times": {"this_property": ["r²SCAN single point with electric field gradients, 2 runs (10 atoms, spin-polarised): 5.7 min (1,040 k-points) and 15 min (2,176 k-points) on 16 vCPUs (Intel Xeon).", "r²SCAN single point (10 atoms, 480 k-points, spin-polarised): 2.7 min on 16 vCPUs (Intel Xeon).", "Together these used 6.3 vCPU-hours."]}}